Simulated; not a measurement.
{"formula": "PmPdSbO6", "space_group": "P-31c", "property": "relaxed structure and formation energy", "method": {"name": "r²SCAN", "program": "our DFT code", "known_error": "On compounds of trivalent lanthanides with 4f in the core in our tests, it missed measured volumes by 1.5% and five formation enthalpies by 0.1 eV per atom on average. Its competing phases and elements may have used any of our builds. Put on one zero, their energies agreed within 0.13 meV per atom in nine of ten, but about one magnetic run in fifty ended in another state."}, "notes": ["A learned potential took the relaxation's first steps, and DFT finished it. No distortion of lower symmetry was looked for, except any that an order of spins or orbitals brings, so the crystal may be unstable against one.", "The values with spin–orbit coupling rest on a further run, with no atom moved. All the others leave it out.", "The hull is built from a list of measured and predicted phases of these elements, in the same method. Most of those were relaxed by a learned potential and then loosely by DFT, which in a few left the potential's cell as it was.", "The density takes Pm's mass number as 145.", "Our list of phases has no other structure of this formula, so none was compared.", "Pm is calculated as trivalent, with its 4f electrons held in the core, so their moment and levels are left out. Its PAW file is pslibrary's, regenerated with an added f projector that was set by agreement with VASP.", "Holding 4f in the core leaves false steps in formation energy from one lanthanide to the next. In our tests against measurement, and relative to La₂O₃, the sesquioxides in plain r²SCAN are bound too weakly by 0.4 eV for each Pr, 0.25 for Nd and 0.1 for Sm, and too strongly by up to 0.1 for Tb to Er and 0.2 for Tm. Gd's and Lu's, with 4f in the valence, are 0.15 and 0.2 too weak on that scale. The steps are smaller in alloys. The energy above the hull mostly cancels these steps. A frozen 4f shell overstates the lanthanides' contraction. In our r²SCAN tests against measured cells, insulators' volumes were typically 2% too large with Pr or Nd and 1 to 2% too small with Dy to Tm, against 0.5% too large with Y, La or Lu.", "Promethium has no stable isotope, so this crystal is radioactive.", "The gap in r²SCAN is usually too narrow, but the 4f levels that are left out, above all Pr's and Tb's, can really lie inside a wide gap, and make the real one narrower still.", "Its values with spin–orbit coupling are our DFT code's without it, plus the changes that VASP finds in r²SCAN, since our DFT code can't add it with our PAW files that hold 4f electrons in the core."], "structure": {"cell": {"a": 5.213, "c": 10.138}, "sites": [["Pm", "2b", 0, 0, 0], ["Pd", "2c", "1/3", "2/3", 0.25], ["Sb", "2d", "2/3", "1/3", 0.25], ["O", "12i", 0.0012, 0.3637, 0.6418]], "relaxed_in": "r²SCAN", "before_relaxation": {"source": "a calculated one from the Alexandria database", "space_group": "P-31c", "cell": {"a": 5.279, "c": 10.178}, "sites": [["Pm", "2b", 0, 0, 0], ["Pd", "2c", "1/3", "2/3", 0.25], ["Sb", "2d", "2/3", "1/3", 0.25], ["O", "12i", 0.002, 0.3631, 0.6406]]}}, "values": {"formation_energy_eV_per_atom": -1.884, "energy_above_hull_meV_per_atom": 0, "band_gap_eV": 2.23, "gap_is_direct": false, "least_direct_gap_eV": 2.24, "density_g_per_cm3": 6.53, "volume_Å3_per_atom": 13.26, "magnetic_order_without_4f_moments": "none", "formation_energy_with_spin_orbit_eV_per_atom": -1.879, "band_gap_with_spin_orbit_eV": 2.23, "least_direct_gap_with_spin_orbit_eV": 2.24, "dimensions_of_bonding": 3, "is_polar": false, "nearest_neighbours_Å": {"Sb–O": 1.99, "Pd–O": 2.0, "Pm–O": 2.38}, "neighbours": {"Pm": "6 O at 2.38 Å [PmO₆ octahedron]", "Pd": "6 O at 2.00 Å [PdO₆ octahedron, angles 82 to 93°]", "Sb": "6 O at 1.99 Å [SbO₆ octahedron, angles 82 to 93°]", "O": "1 Sb at 1.99 Å, 1 Pd at 2.00 Å (Sb–O–Pd 98°) and 1 Pm at 2.38 Å"}, "shortest_distances_of_other_pairs_Å": {"Pd–Sb": 3.01, "Pm–Pd": 3.93, "Pm–Sb": 3.93}, "lowest_mixture_of_other_formulas": [{"formula": "PmSbO4", "space_group": "P2_1/c", "share_of_atoms": 0.667, "formation_energy_eV_per_atom": -2.574, "structure_is_by_analogy": true}, {"formula": "PdO2", "space_group": "Pnnm", "share_of_atoms": 0.333, "formation_energy_eV_per_atom": -0.449, "structure_is_by_analogy": true}], "energy_above_that_mixture_meV_per_atom": -19}, "notes_on_the_results": {"notes": ["Through its 6 O, Pm shares corners with 6 Pd and 6 Sb. Through its 6 O, Pd shares edges with 3 Sb, and corners with 6 Pm. Through its 6 O, Sb shares edges with 3 Pd, and corners with 6 Pm.", "The formation energy is relative to double hcp Pm, fcc Pd (ferromagnetic in r²SCAN, unlike the real metal; the moments lower that metal by about 10 meV per Pd atom), rhombohedral Sb and O₂ molecules.", "No moments survive from a start with parallel spins.", "The band gap is indirect, from a point near k = (0.52, −0.04, 0.34) to a point near k = (0.24, 0.24, 0.38). The least direct gap lies at a point near k = (0.25, 0.25, 0.5). Here k is in the reciprocal axes of the conventional cell.", "In VASP's r²SCAN, the gap with spin–orbit coupling is 2.22 eV, against 2.22 eV without it."]}, "run_times": {"relaxation_and_ground_state": ["The learned potential PET-OMat, first guess at the structure, which DFT may not use (18 atoms): 13 s on 4 vCPUs (AMD EPYC).", "Our DFT code, r²SCAN single point, 2 runs (18 atoms): 20 s (48 k-points, spin-polarised) and 26 s (196 k-points) on 4 vCPUs (Intel Xeon).", "Our DFT code, r²SCAN relaxation (18 atoms, 48 k-points, 6 steps): 17 s on 4 vCPUs (Intel Xeon).", "Our DFT code, r²SCAN single point with band energies, 3 runs (18 atoms, 48 k-points): from 21 s (bands at 26 k-points) to 25 s (bands at 33 k-points) on 4 vCPUs (Intel Xeon), summing to 68 s."]}}